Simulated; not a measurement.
{"formula": "Ni3Pt2", "space_group": "Pm", "property": "plasma frequency and Fermi velocity", "method": {"name": "r²SCAN", "program": "The DFT code and BoltzTraP2 26.3.1", "known_error": "In our tests on 28 metals, its plasma frequencies missed the measured ones by 13% in the median and were mostly too high, most of all in the magnets Fe and FeSn, at 1.7 and 2.6 times the measured."}, "notes": ["BoltzTraP2 interpolated the bands from 3168 irreducible k-points. The sums over the Fermi surface are at 300 K, without spin–orbit coupling. The plasma frequency is Drude's, unscreened. All electrons are taken to have one mean free path λ, which isn't calculated. Correlations that make electrons heavier are left out.", "These are the figures of the magnetic order that is given, and can change much with that order.", "The remaining notes are on the crystal's structure and ground state.", "r²SCAN can give a metal moments that are too large, or that the real one lacks, and can choose the wrong order."], "values": {"plasma_frequency_eV": 5.24, "rms_fermi_velocity_1e5_m_per_s": 4.44, "resistivity_times_mean_free_path_1e-16_ohm_m2": 9.94, "lowest_plasma_frequency_eV": 4.41, "highest_plasma_frequency_eV": 6.31, "resistivity_times_mean_free_path_along_best_axis_1e-16_ohm_m2": 6.49, "resistivity_times_mean_free_path_along_worst_axis_1e-16_ohm_m2": 14.8, "spin_polarisation_of_current_percent": 46}, "structure": {"cell": {"a": 6.352, "b": 2.677, "c": 7.752, "beta": 104.13}, "sites": [["Ni", "1a", 0, 0, 0], ["Ni", "1a", 0.1817, 0, 0.6006], ["Ni", "1a", 0.3744, 0, 0.1835], ["Ni", "1a", 0.5627, 0, 0.7862], ["Ni", "1b", 0.0916, 0.5, 0.2758], ["Ni", "1b", 0.2815, 0.5, 0.8949], ["Pt", "1a", 0.7987, 0, 0.3882], ["Pt", "1b", 0.4622, 0.5, 0.4903], ["Pt", "1b", 0.6766, 0.5, 0.0732], ["Pt", "1b", 0.8905, 0.5, 0.7105]], "relaxed_in": "r²SCAN", "starting_structure": "a calculated one from the Alexandria database"}, "ground_state": {"method": "r²SCAN", "program": "dft", "energy_above_hull_meV_per_atom": 35, "magnetic_order": "ferromagnetic"}, "notes_on_the_results": {"notes": ["The plasma frequency is 6.31 eV along b, 4.79 at 15° from [101] and 4.41 at 3° from [10−1], with a root mean square of 5.24.", "The resistivity times λ is 6.49 × 10⁻¹⁶ Ω m² along b, 12.5 at 18° from [101] and 14.8 at 6° from [10−1], with a harmonic mean of 9.94.", "The mean plasma frequency is 4.47 eV for the majority spin and 2.72 eV for the minority spin, which add in squares. In these sums the two spins have 0.16 and 0.52 states per eV and atom, with root-mean-square velocities of 7.91 and 2.63 × 10⁵ m/s. With one relaxation time, the current's spin polarisation is 46%, in favour of the majority spin."]}, "run_times": {"this_property": ["r²SCAN single point with band energies, 18 runs (10 atoms, 728 k-points, spin-polarised): from 77 s to 2.8 min (both of those: bands at 352 k-points) on 16 vCPUs (AMD EPYC), summing to 28 min.", "BoltzTraP2, band interpolation and Boltzmann transport, 3 runs (10 atoms): from 25 s (28 bands, 1,138 irreducible k-points) to 56 s (28 bands, 429 irreducible k-points) on 4 vCPUs (AMD EPYC), summing to 2.2 min.", "BoltzTraP2, band interpolation and Boltzmann transport (10 atoms, 28 bands, 3,168 irreducible k-points): 65 s on 32 vCPUs (AMD EPYC).", "Together these used 8.3 vCPU-hours."]}}